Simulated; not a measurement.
{"formula": "Sc6Ni5Cu", "space_group": "Cmmm", "property": "optical response and colour of a metal", "method": {"name": "r²SCAN", "program": "dft", "known_error": "In our tests on 21 metals, its reflectance near 633 nm missed the measured one by 4 percentage points in the median, but by 19 to 28 in copper, TiN and AuAl₂, and in an earlier test by 38 in VN."}, "notes": ["The spectrum is that of independent particles, without local fields or spin–orbit coupling. The free electrons' damping isn't calculated, but taken as 0.1 eV. The transitions between bands are smeared by 0.1 eV, and their lifetimes, which would smooth peaks and dips, are left out.", "A reflectance is a flat surface's at normal incidence, and the colour is that of its mirror reflection in daylight. They and ε are means over polarisations. The film is free-standing and has that mean ε, and the sunlight is AM1.5G. The sphere is far smaller than the wavelength, and a value for a range is a mean over photon energy. The dip is the lowest clear local minimum from 390 to 750 nm, and its place is only rough.", "The lowest plasmon is taken as the first energy at which ε₁ rises through zero with an ε₂ under 2, or under 5 if that zero is sharp. The strongest peak of energy loss can lie far higher. Over 8 eV ε₁ often grazes zero, so the plasmon can be many eV wide, and another zero could have counted. Its energy hasn't been tested against measurement."], "structure": {"cell": {"a": 4.472, "b": 13.416, "c": 6.318}, "sites": [["Sc", "4k", 0, 0, 0.2457], ["Sc", "8n", 0, 0.3317, 0.2477], ["Ni", "2b", 0.5, 0, 0], ["Ni", "4i", 0, 0.1664, 0], ["Ni", "4j", 0, 0.1673, 0.5], ["Cu", "2c", 0.5, 0, 0.5]], "relaxed_in": "r²SCAN", "starting_structure": "a calculated one from the Alexandria database"}, "values": {"unscreened_plasma_energy_of_free_electrons_eV": 5.75, "least_unscreened_plasma_energy_over_polarisations_eV": 5.6, "polarisation_of_plasmon_and_onset": "none, as they are those of the mean ε", "lowest_plasmon_eV": 13.33, "interband_onset_eV": null, "reflectance_percent": {"450 nm": 37, "550 nm": 33, "633 nm": 39, "650 nm": 41}, "permittivity_at_633_nm": {"ε1": -0.77, "ε2": 6.8}, "dip_in_reflectance": {"wavelength_nm": 540, "reflectance_percent": 33}, "interband_ε2": {"0.5 eV": 20, "0.75 eV": 14, "1 eV": 14, "1.25 eV": 9.0, "1.5 eV": 6.2, "2 eV": 6.5, "3 eV": 11, "5 eV": 9.6}, "plasmonic_quality_−ε1/ε2_at_633_nm": 0.11, "colour_CIELAB": {"L*": 65, "a*": 5, "b*": -3, "C*": 6}, "sunlight_absorbed_by_an_opaque_piece_percent": 40, "daylight_through_a_10_nm_film_percent": 49, "width_of_hyperbolic_range_eV": 0.0, "absorption_of_a_small_sphere_in_water_um2_per_um3": {"400 to 700 nm": 22, "700 to 1350 nm": 9.4}, "mean_interband_ε2_from_800_to_2500_nm": 12}, "ground_state": {"method": "r²SCAN", "program": "dft", "energy_above_hull_meV_per_atom": 3, "magnetic_order": "none"}, "notes_on_the_results": {"notes": ["The free electrons' plasma energy is 5.75 eV (5.8 along a, 5.6 along b and 5.9 along c). The mean ε₁ first rises through zero at 2.03 eV, but with an ε₂ of 7.0 that is too damped to count as a plasmon. The lowest zero that is sharp, or has little loss, is the plasmon at 13.33 eV.", "Up to 8 eV, the mean ε₂ of the transitions between bands has local peaks of 13 at 3.7 eV and 5.4 at 7.0 eV. It is already over 1 at 0.3 eV, the lowest energy that is looked at, so no onset is given. A clear window, in which it stays under 1 just above the plasmon, is looked for only where the plasmon lies under 5 eV.", "Between 0.5 and 5 eV, a small sphere of it in water absorbs with its most prominent peak at 1.78 eV, where its cross-section for each volume is 31 μm² per μm³ and ε is −3.3 + 6.0i for the polarisation that absorbs most. By 5 eV that cross-section has risen further, to 56. The sphere's plasmon needs ε₁ near −3.5 and a small ε₂.", "From 4.09 eV to 4.28 eV, ε₁ is negative for one polarisation and positive for another, and that is the widest of several such stretches. But to count as hyperbolic it has to be larger in size than ε₂ in both, and no such range is 0.05 eV wide. Within that stretch it comes nearest at 4.18 eV, where ε is 0.15 + 11i along a, 0.06 + 11i along b and −0.14 + 11i along c."]}, "run_times": {"this_property": ["r²SCAN single point with independent-particle optics (12 atoms, 320 k-points, 80-point k-mesh for the optics, 204 bands, k·p interpolation between the k-points): 2.4 min on 4 vCPUs (AMD EPYC)."]}}